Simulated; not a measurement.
{"formula": "SnIrTe4", "space_group": "C2/m", "property": "one free layer's structure and bands, and the energy to peel it off the crystal", "method": {"name": "r²SCAN+rVV10", "program": "dft", "known_error": "In our tests its exfoliation energies lay within the wide scatter of measurements for three crystals and 35% under the one measurement for a fourth, and of gapless layers only graphene has been compared, whose work function it put 0.3 eV too low."}, "notes": ["Energies are for each Å² that the layer has in the crystal.", "The layer's values leave out spin–orbit coupling.", "The shortest contact between the crystal's layers is Te–Te.", "The layer was relaxed with about 14 Å of vacuum between its images, keeping its symmetry, and wasn't tested for distortions or unstable vibrations. Its cell is converged to about 0.3% by its stress, with any steps made between relaxations in fixed cells.", "The space group and the ground state are the bulk crystal's, as are the sizes of the errors in the later notes, though their warnings about the method hold for the layer too."], "caution": "Some of these results are doubtful; see the notes after them.", "values": {"exfoliation_energy_meV_per_Å2": 27.6, "exfoliation_energy_meV_per_atom": 136, "exfoliation_energy_without_relaxing_the_layer_meV_per_Å2": 35.8, "exfoliation_energy_from_a_better_stacking_meV_per_Å2": 30.9, "layer_band_gap_eV": 0.0, "layer_states_at_fermi_level_per_eV_per_atom": 0.35, "layer_work_function_eV": 5.24, "layer_magnetic_order": "none", "layer_thickness_between_outermost_nuclei_Å": 3.38, "layer_strain_when_freed_percent": {"least": -6.6, "greatest": -0.9}, "layer_spacing_in_the_crystal_Å": 5.66, "shortest_contact_between_layers_Å": 3.39}, "structure": {"free_layer": {"layer_group_in_its_standard_setting": "p2/m11", "cell": {"a": 3.812, "b": 7.147, "gamma": 90.0}, "columns": ["element", "x", "y", "height_Å"], "atoms": [["Sn", 0.0, 0.0, 0.0], ["Ir", 0.5, 0.5, 0.0], ["Te", 0.5, 0.7864, -1.69], ["Te", 0.0, 0.3438, -1.491], ["Te", 0.0, 0.6562, 1.491], ["Te", 0.5, 0.2136, 1.69]], "relaxed_in": "r²SCAN+rVV10"}, "bulk_crystal": {"cell": {"a": 13.19, "b": 4.08, "c": 7.212, "beta": 120.82}, "sites": [["Sn", "2a", 0, 0, 0], ["Ir", "2d", 0, 0.5, 0.5], ["Te", "4i", 0.1245, 0, 0.7613], ["Te", "4i", 0.3623, 0, 0.6698]], "relaxed_in": "r²SCAN+rVV10", "starting_structure": "a calculated one from the Alexandria database"}}, "ground_state": {"method": "r²SCAN+rVV10", "program": "dft", "energy_above_hull_meV_per_atom": 32, "magnetic_order": "none"}, "notes_on_the_results": {"notes": ["By an estimate from runs of rigid layers, the crystal would gain 3.3 meV/Å² by sliding its layers to another stacking."]}, "run_times": {"this_property": ["r²SCAN+rVV10 single point, 12 runs (6 atoms): from 12 s (112 k-points, spin-polarised, cell with vacuum) to 42 s (1,344 k-points) on 16 vCPUs, summing to 5.5 min.", "r²SCAN+rVV10 single point, 2 runs (6 atoms, cell with vacuum): 20 s (120 k-points) and 33 s (112 k-points) on 4 vCPUs (Intel Xeon).", "r²SCAN+rVV10 relaxation in a fixed cell, 7 runs (6 atoms, 112 k-points, cell with vacuum): from 8 s (5 steps) to 20 s (4 steps) on 16 vCPUs, summing to 98 s.", "r²SCAN+rVV10 single point with band energies (6 atoms, 120 k-points, bands at 148 k-points, cell with vacuum): 15 s on 16 vCPUs (Intel Xeon).", "Together these used 2.0 vCPU-hours."]}}